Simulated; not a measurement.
{"formula": "Ca3Cu2Zn2P4", "space_group": "P-3m1", "property": "refractive index and optical absorption", "method": {"name": "r²SCAN by independent particles, moved to HSE06's gap, without excitons, local fields, phonons or spin–orbit coupling", "program": "dft", "known_error": "In our tests on 54 crystals with direct gaps over 1.2 eV, it missed the refractive index measured below the gap by 3% on average, while Abbe numbers were about a quarter too high, and absorption near the edge was often only half the measured."}, "notes": ["The onsets share the error of HSE06's gap. In our tests on 80 compounds of Cu or Ag, HSE06 missed the measured gap by 0.35 eV on average, and was usually too narrow."], "caution": "Some of these results are doubtful; see the notes after them.", "values": {"refractive_index_at_long_wavelengths": 3.13, "electronic_permittivity": 9.79, "refractive_index_at_589_nm": 3.7, "refractive_index_at_589_nm_by_polarisation": {"across c": 3.8, "along c": 3.5}, "birefringence_at_long_wavelengths": 0.158, "birefringence_at_589_nm": 0.298, "abbe_number": null, "onset_of_direct_absorption_at_1_per_μm_eV": 2.3, "onset_above_band_gap_eV": 1.65, "onset_of_direct_absorption_at_10_per_μm_eV": 2.63, "direct_absorption_at_589_nm_per_μm": 0.55, "efficiency_of_an_ideal_solar_cell_0.5_μm_thick_by_direct_absorption_percent": 4.1}, "structure": {"cell": {"a": 4.014, "c": 14.676}, "sites": [["Ca", "1a", 0, 0, 0], ["Ca", "2c", 0, 0, 0.268], ["Cu", "2d", "1/3", "2/3", 0.1352], ["Zn", "2d", "1/3", "2/3", 0.5621], ["P", "2d", "1/3", "2/3", 0.3904], ["P", "2d", "1/3", "2/3", 0.8658]], "relaxed_in": "r²SCAN", "starting_structure": "a measured one from the Crystallography Open Database"}, "ground_state": {"method": "r²SCAN", "program": "dft", "energy_above_hull_meV_per_atom": 0, "magnetic_order": "none"}, "notes_on_the_results": {"notes": ["Every transition is moved up by 0.53 eV, which makes the least direct gap 1.13 eV, as in HSE06. The band gap in HSE06 is 0.65 eV, and without phonons nothing is absorbed between the two.", "The transition across r²SCAN's least direct gap, at Γ, is forbidden or nearly so: its Kane energy 2|p|²/m is under 0.01 eV. The first transition at that point whose mean Kane energy is 1 eV or more lies 1.21 eV higher.", "Direct absorption that is under 1 per μm, but can still matter in a thick piece, begins at the least direct gap of 1.13 eV.", "Some polarisation reaches 1 per μm at 2.13 eV, and at 2.54 eV all of them do, a spread of 0.41 eV. By axis, it is first reached at 2.13 eV across c and 2.54 eV along c.", "Up to 8 eV, the mean ε₂, smoothed, has peaks of 18 at 3.3 eV and 14 at 4.5 eV.", "Light of 589 nm lies above the direct gap, so the index there is the real part of a complex one, which we haven't tested and which can change fast with the wavelength. The mean index rises by 0.8441 from 656 to 486 nm, for an Abbe number of 3.2, which doesn't count, since the crystal absorbs at or near those wavelengths.", "Sunlight (AM1.5G) offers 61.1 mA/cm² above the band gap of 0.65 eV, of which a film 500 nm thick on a mirror, with no reflection at its front, absorbs 13.3. With only the radiative loss of a perfect absorber with that gap, a film's efficiency would be 4.1%. That counts only direct absorption. With so indirect a gap a real film also absorbs with a phonon's help, as silicon does, and could be far more efficient.", "The remaining notes are on the crystal's structure and ground state.", "In r²SCAN, a gap as narrow as this crystal's is often half the real one, or less."]}, "run_times": {"this_property": ["HSE06 single point with band energies (11 atoms, 98 k-points, bands at 1 k-point): 79 s on 16 vCPUs (Intel Xeon).", "r²SCAN single point with independent-particle optics, 2 runs (11 atoms, 225 k-points): 14 s (1 k-point for the optics, 31 empty bands) and 2.8 min (56 empty bands) on 4 vCPUs (AMD EPYC).", "Together these used 33 vCPU-minutes."]}}